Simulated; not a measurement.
{"formula": "La2MnGa6", "space_group": "Fm-3m", "property": "magnetic moments under pressure", "method": {"name": "r²SCAN, from cells of slightly less and more volume with the shape and atoms relaxed, at 0 K", "program": "dft", "known_error": "In our tests of r²SCAN on three strongly magnetic metals, the net moment's fall with pressure was within 12% of the measured one in two of them, but three times too small in YFe₂, and in 29 crystals whose d ln m/d ln V was 1 or more, another meta-GGA found no magnetic order in half, and typically differed by a factor of two in the rest."}, "notes": ["The remaining notes are on the crystal's structure and ground state.", "r²SCAN can give a metal moments that are too large, or that the real one lacks, and can choose the wrong order."], "structure": {"cell": {"a": 9.03}, "sites": [["La", "8c", 0.25, 0.25, 0.25], ["Mn", "4a", 0, 0, 0], ["Ga", "24e", 0.2877, 0, 0]], "relaxed_in": "r²SCAN", "starting_structure": "a calculated one from the Open Quantum Materials Database"}, "values": {"log_moment_slope_with_log_volume": 1.01, "hydrostatic_bulk_modulus_GPa": 70.9}, "ground_state": {"method": "r²SCAN", "program": "dft", "energy_above_hull_meV_per_atom": 5, "magnetic_order": "ferromagnetic"}, "notes_on_the_results": {"notes": ["With 2% less and more volume (steps of 0.02 in ln V), and the shape and atoms relaxed, in the same magnetic order, the pressure changes by +1.48 and −1.35 GPa, which is a bulk modulus of 70.9 GPa.", "The integral of the spin density's size, which is 0.51 μB per atom, changes by −2.04% when squeezed and by +2.01% when stretched, so d ln m/d ln V is 1.01. The net moment changes by −0.026 and +0.026 μB per formula unit."]}, "run_times": {"this_property": ["r²SCAN relaxation in a fixed cell, 3 runs (9 atoms, 8×8×8 k-mesh, spin-polarised, 3 steps): 14 to 16 s each on 16 vCPUs (AMD EPYC), summing to 46 s."]}}